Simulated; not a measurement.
{"formula": "La4Ge3", "space_group": "I-43d", "property": "surface energy and work function", "of": {"face": "(2 1 1)", "terminations": ["La, with La at 0.50 Å and Ge at 0.98 Å beneath it as cut", "La, with Ge at 1.01 Å beneath it as cut"]}, "method": {"name": "r²SCAN on a slab", "program": "dft", "known_error": "In our r²SCAN tests, work functions were 0.2 eV too low on average and up to 0.7 (37 faces of 16 crystals), and five elements' mean surface energies within 21% of measurement; compounds' are untested."}, "notes": ["The surface stress is rough: in our test on one face of a metal, it went from 0.8 to 1.9 N/m with the mesh and the thickness.", "The cut breaks 18.5 La–Ge (3.08 to 3.44 Å) and 9.2 La–La (3.68 Å) bonds per nm², for the two new faces together.", "The slab's two sides differ, so its energy and stress are their means, and any pair of numbers is in the order of the terminations.", "The slab is bare and stoichiometric. A learned potential (PET-OMat) chose its cut and starting positions, from which r²SCAN relaxed it, with its middle held. A reconstruction may have been missed, and no other thickness was tried."], "caution": "The crystal's structure or ground state is in some doubt; see the notes after the results.", "structure": {"cell": {"a": 9.397}, "sites": [["La", "16c", 0.0656, 0.0656, 0.0656], ["Ge", "12a", 0.375, 0, 0.25]], "relaxed_in": "r²SCAN", "starting_structure": "a calculated one from the Open Quantum Materials Database", "slab": {"atoms": 42, "thickness_A": 11.5, "surface_cell": {"a": 8.14, "b": 13.29, "gamma": 90.0}}}, "values": {"mean_surface_energy_J_per_m2": 0.98, "work_function_eV": [2.06, 2.48], "mean_tensile_surface_stress_averaged_over_directions_N_per_m": 0.7, "outer_atoms_move_out_from_slab_middle_A": [{"La": -0.22}, {"La": -0.23}]}, "ground_state": {"method": "r²SCAN", "program": "dft", "energy_above_hull_meV_per_atom": 0, "magnetic_order": "none"}, "notes_on_the_results": {"notes": ["Another cut of this face gives 1.01 J/m², as the mean of its two sides.", "The remaining notes are on the crystal's structure and ground state.", "The ground state's bands, in r²SCAN, touch or overlap only slightly, and that functional can close a real gap."]}, "run_times": {"this_property": ["The learned potential PET-OMat, first guess at the structure, which DFT may not use (14 atoms): 10 s on 4 vCPUs (AMD EPYC).", "The learned potential PET-OMat, screening and relaxations of candidate slabs, 3 runs (at most 112 atoms): from 61 s (1 face) to 2.6 min (8 faces) on 16 vCPUs, summing to 5.6 min.", "r²SCAN relaxation in a fixed cell, 7 runs (cell with vacuum): from 1.8 min (42 atoms, 15 k-points, 5 steps) to 5.0 min (56 atoms, 15 k-points, 5 steps) on 16 vCPUs (AMD EPYC), summing to 19 min.", "r²SCAN single point, 9 runs: from 1.9 min (42 atoms, 36 k-points, cell with vacuum) to 4.7 min (56 atoms, 28 k-points, cell with vacuum) on 16 vCPUs (AMD EPYC), summing to 25 min.", "r²SCAN single point, 2 runs (14 atoms): 3.0 min (490 k-points) and 3.3 min (504 k-points) on 4 vCPUs (AMD EPYC).", "Together these used 13 vCPU-hours.", "These runs were for 7 cuts of its faces together."]}}